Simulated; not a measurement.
{"formula": "LaVO3", "space_group": "P2_1/c", "property": "surface energy and band edges", "of": {"face": "(1 1 1)", "termination": "4 O, with O at 0.75 Å beneath it as cut"}, "method": {"name": "r²SCAN+U (U = 1 eV on V) on a slab", "program": "dft"}, "notes": ["The cut breaks 16.1 La–O (2.46 to 3.02 Å) and 9.2 V–O (2.01 to 2.06 Å) bonds per nm², for the two new faces together.", "In the slab, the orbitals that have a U started from the crystal's own filling. The free atoms were slightly shaken. The outer ions' other fillings weren't searched, and one may lie lower.", "The slab is bare and stoichiometric. A learned potential (PET-OMat) chose its cut and starting positions, from which r²SCAN+U relaxed it.", "The remaining notes are on the crystal's structure and ground state.", "In our tests on oxides, the gap in r²SCAN with a U missed measured ones by 0.5 eV on average, and was about as often too wide as too narrow.", "r²SCAN+U can choose the wrong magnetic order, or give one to a crystal that really has none.", "With a U, an order of the d orbitals can distort a crystal far more than it really does."], "caution": "Some of these results are doubtful; see the notes after them.", "values": {"surface_energy_J_per_m2": null, "ionisation_energy_eV": null, "electron_affinity_eV": null}, "structure": {"cell": {"a": 5.558, "b": 5.501, "c": 9.679, "beta": 124.84}, "sites": [["La", "4e", 0.2464, 0.0289, 0.7505], ["V", "2a", 0, 0, 0], ["V", "2d", 0.5, 0, 0.5], ["O", "4e", 0.1756, 0.2186, 0.4593], ["O", "4e", 0.2363, 0.7179, 0.4581], ["O", "4e", 0.3293, 0.0133, 0.2534]], "relaxed_in": "r²SCAN+U (U = 1 eV on V)", "starting_structure": "a measured one from the Crystallography Open Database", "slab": {"atoms": 80, "thickness_A": 11.2, "surface_cell": {"a": 7.82, "b": 11.13, "gamma": 90.3}}}, "ground_state": {"method": "r²SCAN+U", "program": "dft", "energy_above_hull_meV_per_atom": 0, "magnetic_order": "antiferromagnetic"}, "notes_on_the_results": {"notes": ["The slab, or the cell that it's set against, may not have kept the crystal's state of spins and orbitals. So its figures are unreliable, and none is given as a value.", "The remaining notes are on the crystal's structure and ground state.", "The crystal's structure is within 0.1 Å of space group Pnma.", "The crystal's relaxation began in space group Pnma with 20 atoms in the primitive cell, and didn't keep that symmetry.", "The lowest calculated mixture of competing phases rests on the fitted energy of V, with which that metal's compounds are usually off by 0.1 eV for each of its atoms, and seldom by over 0.3. Alloys and other metal-rich compounds of V are left out in r²SCAN+U, and one of them might lower the mixture."], "on_the_method": {"known_error": "None applies, since it gives no value."}}, "run_times": {"this_property": ["The learned potential PET-OMat, first guess at the structure, which DFT may not use (20 atoms): 9 s on 4 vCPUs (Intel Xeon).", "The learned potential PET-OMat, screening and relaxations of candidate slabs, 4 runs (at most 96 atoms): from 54 s (1 face) to 2.9 min (14 faces) on 16 vCPUs, summing to 6.5 min.", "r²SCAN+U relaxation in a fixed cell, 5 runs (spin-polarised): from 3.0 min (20 atoms, 60 k-points, 7 steps) to 2.1 h (80 atoms, 6 k-points, cell with vacuum, 11 steps) on 16 vCPUs, summing to 2.7 h.", "r²SCAN+U relaxation in a fixed cell (40 atoms, 9 k-points, spin-polarised, cell with vacuum, 12 steps): 36 min on 32 vCPUs (AMD EPYC).", "r²SCAN+U single point, 8 runs (spin-polarised): from 20 s (20 atoms, 60 k-points) to 12 min (60 atoms, 16 k-points, cell with vacuum) on 16 vCPUs, summing to 29 min.", "r²SCAN+U single point, 2 runs (spin-polarised): 1.9 min (20 atoms, 900 k-points) and 1.9 h (60 atoms, 100 k-points, cell with vacuum) on 32 vCPUs.", "r²SCAN+U single point, with its SCF unconverged (60 atoms, 100 k-points, spin-polarised, cell with vacuum): 2.0 h on 32 vCPUs (Intel Xeon).", "r²SCAN+U single point, out of memory (60 atoms, 100 k-points, spin-polarised, cell with vacuum): 8 s on 32 vCPUs (AMD EPYC).", "r²SCAN+U relaxation in a fixed cell, with its SCF unconverged (40 atoms, 9 k-points, spin-polarised, cell with vacuum): 5.2 min on 16 vCPUs (AMD EPYC).", "r²SCAN+U single point with band energies (20 atoms, 32 k-points, bands at 1 k-point, spin-polarised): 15 s on 16 vCPUs (AMD EPYC).", "HSE06 single point with band energies (20 atoms, 32 k-points, bands at 2 k-points, spin-polarised): 12 min on 16 vCPUs (Intel Xeon).", "Together these used 201 vCPU-hours.", "These runs were for 4 cuts of its faces together."]}}